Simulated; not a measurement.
{"formula": "Sr2Pt4GeAs3", "space_group": "P-4m2", "property": "orbital make-up of the electronic states", "method": {"name": "r²SCAN, with Löwdin's projections of the states", "program": "our DFT code", "known_error": "In our tests on 61 crystals, our DFT code and VASP agreed within 0.05 eV on a centre and 1 point on a share nine times in ten, but another choice of orbitals often changes a share by 10 to 60% of itself, and typically moves a centre by 0.1 eV, or by 0.3 for an early metal's d and 0.7 for a metal's p."}, "notes": ["Our DFT code projects the states on free atoms' orbitals, made orthogonal by Löwdin's method, and our own script averages over energy, so counts and shares are approximate.", "A shell's centre is the mean energy of the middle 80% of its filled states, over all its element's atoms, and its marks are the means around their 10% and 90% points. Its count includes its share of the bonds, so a formally empty shell has one too.", "Energies are from the Fermi level, and states are counted down to −12 eV, or −17 for Ge 4s, Ge 4p, As 4s and As 4p. A shell may have gaps between its marks, so its centre is a mean and needn't be a level. Weight in a distant band can pull a mark far out, and the centre too.", "Densities of states are of both spins, and are converged to about 5%, except beside narrow peaks and in dips. Those at the Fermi level are averaged over about 0.1 eV, so beside a steep edge they take in its tail.", "The rest of the states lies in shells that aren't named, such as most elements' outer s, or in no orbital, as between the atoms. Most metals' empty p shells aren't projected on, so their neighbours' counts and shares take in part of that weight.", "The empty d shell of Sr is projected on for the shares, and not for the counts.", "The d shell of Sr is wide enough to take in part of the neighbours' states, so its weight at the Fermi level can be too high.", "These states are calculated without spin–orbit coupling, which would split Pt 5d."], "values": {"filled_shells": {"Pt 5d": {"electrons_per_atom": 9.0, "centre_eV": -3.67, "lower_mark_eV": -5.6, "upper_mark_eV": -1.5}, "Ge 4s": {"electrons_per_atom": 1.6, "centre_eV": -8.79, "lower_mark_eV": -10.5, "upper_mark_eV": -2.0}, "Ge 4p": {"electrons_per_atom": 2.9, "centre_eV": -3.62, "lower_mark_eV": -7.2, "upper_mark_eV": -0.6}, "As 4s": {"electrons_per_atom": 1.7, "centre_eV": -11.82, "lower_mark_eV": -12.8, "upper_mark_eV": -4.5}, "As 4p": {"electrons_per_atom": 3.7, "centre_eV": -4.35, "lower_mark_eV": -6.6, "upper_mark_eV": -0.7}}, "states_at_the_fermi_level_per_eV_per_atom": 0.53, "mean_states_per_eV_per_atom_in_ranges_from_the_fermi_level": {"−1.5 to 0 eV": 0.52, "−0.3 to 0 eV": 0.5, "0 to 0.3 eV": 0.5, "0 to 1.5 eV": 0.34}, "shares_at_the_fermi_level_percent": {"Pt 5d": 35, "As 4p": 29, "Sr 4d": 14, "Ge 4p": 7, "As 4s": 4, "Ge 4s": 3, "the rest": 8}, "states_at_the_fermi_level_per_eV_per_atom_of_its_element": {"Sr 4d": 0.39, "Pt 5d": 0.46, "Ge 4s": 0.14, "Ge 4p": 0.35, "As 4s": 0.076, "As 4p": 0.52}}, "structure": {"cell": {"a": 4.465, "c": 9.982}, "sites": [["Sr", "2g", 0, 0.5, 0.2507], ["Pt", "1a", 0, 0, 0], ["Pt", "1b", 0.5, 0.5, 0], ["Pt", "2g", 0, 0.5, 0.6195], ["Ge", "1c", 0.5, 0.5, 0.5], ["As", "1d", 0, 0, 0.5], ["As", "2g", 0, 0.5, 0.8718]], "relaxed_in": "r²SCAN", "starting_structure": "a calculated one from the Alexandria database"}, "ground_state": {"method": "r²SCAN", "program": "our DFT code", "energy_above_hull_meV_per_atom": 82, "magnetic_order": "none"}, "notes_on_the_results": {"notes": ["Within 1.5 eV of the Fermi level the density of states, per eV and atom and averaged over about 0.1 eV, is highest (0.71) at −0.85 eV. Within 1.5 eV of the Fermi level it is lowest (0.25) at +0.90 eV."]}, "run_times": {"this_property": ["Our DFT code, r²SCAN single point with density of states, 2 runs (10 atoms, 256 k-points, 1,575-point k-mesh for the density of states): 35 to 36 s each on 16 vCPUs (AMD EPYC).", "Of these, the runs added for the analysis of the shells (methods run: r²SCAN) used 9.3 vCPU-minutes.", "Of these, the runs added for the analysis of the Fermi level (methods run: r²SCAN) used 9.6 vCPU-minutes.", "A calculation may also rest on runs that weren't added for it."]}}